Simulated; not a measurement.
{"formula": "Co2Pt3", "space_group": "I4/mmm", "property": "magnetic ground state among collinear orders", "method": {"name": "r²SCAN", "program": "dft", "known_error": "On metals of V to Ni other than oxides and halides in our tests, it told rightly whether a magnet has a net moment or is an antiferromagnet in 82 of 96, made strong magnets' net moments 14% too large on average, and gave moments to 13 of 22 that have no magnetic order. Its competing phases and elements may have used one too. Put on one zero, their energies agreed within 0.13 meV per atom in nine of ten, but about one magnetic run in fifty ended in another state."}, "notes": ["The moments are spins alone, and a site's is that within a sphere whose radius is about 0.4 of its atom's shortest bond.", "A label such as Pt1 counts that element's sites, in the structure's order.", "The values with spin–orbit coupling rest on a further run, with no atom moved and the spins started along c. All the others leave it out.", "Moments that are too large can reverse the polarisation's sign, as they do in iron.", "r²SCAN puts the magnetic metals Cr, Fe and Co too low in energy beside many of their compounds, so one that has been made can seem unstable, most of all where that element is among its competing phases.", "In our tests r²SCAN made most magnetic metals' net moments too large, a few by over half. A weak moment can be several times too large, and even a large one may not be real."], "caution": "Some of these results are doubtful; see the notes after them.", "structure": {"cell": {"a": 2.699, "c": 18.881}, "sites": [["Co", "4e", 0, 0, 0.4016], ["Pt", "2a", 0, 0, 0], ["Pt", "4e", 0, 0, 0.1936]], "relaxed_in": "r²SCAN", "starting_structure": "a calculated one from the Alexandria database"}, "values": {"magnetic_order": "ferromagnetic", "kind_of_order_is_decided_in_this_method": true, "net_moment_μB_per_formula_unit": 5.28, "magnetisation_T": 0.89, "site_moments_μB": {"Co": 2.24, "Pt1": 0.4, "Pt2": 0.34}, "spin_polarisation_at_fermi_level_percent": -53, "with_spin_orbit": {"sizes_of_spin_moments_μB": {"Co": 2.22, "Pt": 0.34}, "net_spin_moment_μB_per_formula_unit": 5.21}, "without_it_on_the_same_k_points": {"sizes_of_spin_moments_μB": {"Co": 2.24, "Pt": 0.34}, "net_spin_moment_μB_per_formula_unit": 5.22}, "list_of_orders": [{"order": "parallel spins", "energy_meV_per_magnetic_atom": 0}, {"order": "spins opposed in none of the Co–Co pairs at 2.70 Å, none at 3.71 Å and all at 6.02 Å", "energy_meV_per_magnetic_atom": 19.3}, {"order": "spins opposed in none of the Co–Co pairs at 2.70 Å, all at 3.71 Å and none at 6.02 Å", "energy_meV_per_magnetic_atom": 21}, {"order": "spins opposed in none of the Co–Co pairs at 2.70 Å, all at 3.71 Å and all at 6.02 Å", "energy_meV_per_magnetic_atom": 27}, {"order": "spins opposed in all of the Co–Co pairs at 2.70 Å, all at 3.71 Å and half at 6.02 Å", "energy_meV_per_magnetic_atom": 142}]}, "ground_state": {"method": "r²SCAN", "program": "dft", "energy_above_hull_meV_per_atom": 1}, "notes_on_the_results": {"notes": ["By their coarse meshes of k-points, the list's energies can be several meV off.", "The polarisation is averaged over about 0.1 eV, and is negative since it favours the minority spin.", "This is the lowest state found from 11 collinear starts. The list's distances and energies, per Co, are from rougher runs with fewer k-points, on the structure relaxed from parallel spins. With the two compared states relaxed and with the full k-points, the best other state lies 14.9 meV per Co higher. The list leaves out further states, from +96 up."]}}